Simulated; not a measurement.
{"material": "amorphous SiO₂/largely crystalline HfO₂ with an oxide layer of 50% Al and 50% Mg", "family": "dipole layers between amorphous silica and largely crystalline hafnia", "design": {"dopant": "Al", "codopant": "Mg", "share": 50}, "added_cations_1e14_per_cm2": {"Al": 3.63, "Mg": 3.63}, "method": "Learned potentials made this structure. NEP89 quenched the two films, and PET-MAD relaxed them, and then, with every mass set to 25 u, melted the middle of the stack at 5000 K, held it at 3200 K for 4.5 ps, cooled it to 1400 K in 9 ps and then to 100 K, and relaxed it. r²SCAN at 500 eV (PAW, Γ point, dipole correction) then relaxed it for up to 12 steps, towards 0.12 eV/Å. Atoms tagged 0 stayed where the potentials put them, and those tagged 2 moved as one body. The undoped stacks' and crystalline oxides' values were calculated beforehand in the DFT code, with the same PAW files. A threshold shift is the vacuum step of a blank, which is the same stack with a layer of HfO₂, less this stack's.", "check_against_measurements": "This method missed its check: for six elements, differences between mean shifts were 0.32 V off, where 0.25 was allowed and predicting no change gives 0.44. That supports a large change's direction, and not its size. The other quantities are unchecked. Measured with Al alone, in other stacks: +40 mV for each 10¹⁴/cm² (Suarez-Segovia et al., IEEE Electron Device Letters), and +0.12 V for 0.56 nm of its oxide (Zheng et al., IEEE Transactions on Electron Devices, 2022).", "limits": "There is no silicon channel, gate metal or fixed charge, and the layer was put at the interface by hand. The potentials have no explicit long-range electrostatics. PET-MAD's energies favour large dipoles more than r²SCAN's do, so it probably exaggerates differences between layers. The slab's free faces can set its gap. The melt's height is fixed by an assumed volume for each oxide, which the added thickness mostly repeats.", "note": "This is one small glass. Its step scatters from glass to glass by 0.6 to 1.2 V, depending on the layer, so only the mean of many is a prediction. A state's shares are as the DFT code divides it among the atoms, and another division would give other shares.", "zero_of_the_shifts": "The blank only adds HfO₂ to HfO₂, which should shift nothing, yet its vacuum step lies 0.26 ± 0.05 V from that of the stack with no layer, for an unknown cause. So the zero of these shifts is unsure by about that much, and those from the blank were mostly more negative than the measured ones.", "threshold_shift_of_all_cells_V": {"mean": -0.264, "standard_error": 0.083, "cells": 128, "mean_from_the_stack_with_no_layer": 0.0}, "r2SCAN": {"vacuum_step_hafnia_less_silica_eV": -1.721, "slab_gap_eV": 3.731, "highest_filled_state_shares": {"O": 0.95, "Si": 0.04, "Hf": 0.0, "Al": 0.0, "Mg": 0.01}, "lowest_empty_state_shares": {"O": 0.39, "Si": 0.0, "Hf": 0.61, "Al": 0.0, "Mg": 0.0}, "threshold_shift_V": 0.755, "largest_force_left_eV_per_angstrom": 0.095, "dopants": {"Al": {"effective_coordination_number": 4.2, "oxygen_bond_angstrom": 1.815, "share_of_its_oxygens_on_Si": 0.44, "share_of_its_oxygens_on_Hf": 0.62}, "Mg": {"effective_coordination_number": 3.59, "oxygen_bond_angstrom": 2.029, "share_of_its_oxygens_on_Si": 0.6, "share_of_its_oxygens_on_Hf": 0.67}}, "Si_O_Si_bridges": 38, "oxygens_on_one_Si": 20, "O_O_bonds": 0}, "HSE06_on_that_structure": {"vacuum_step_hafnia_less_silica_eV": -1.856, "slab_gap_eV": 4.81}, "structure_from_the_learned_potentials": {"cell_angstrom": [10.5, 10.5, 28.0], "elements": "O Si Si Si O O O Si O O O O O O O Si O O Si Si O O Si O O Si O O Si O Si O Si O Si O O O Si O O O O O Si Si O O O Si O O O O Si O O Si O O O O O Si O Si O Si Si Si O O O O Hf O O O Hf Hf O Hf O Hf Hf O O Hf O O O O Hf O O O O Hf Hf O O O Hf O O Hf O O O O Hf O Hf Hf O O Hf Hf Hf O O O O O O O O O Hf O O Hf Hf Hf Hf O O O O Hf O O O O O Al O Mg O O O Al Al O Mg O O Al Mg O O Mg", "tags": "000101011001010100111011011100010111100000010000100101010111101011000101121212111112222212121112122222221121222112121211212212111121221211222111111111111111111111", "positions_angstrom": [[7.743, 0.365, 5.442], [9.655, 6.299, 8.061], [7.18, 1.645, 6.318], [7.114, 4.787, 13.098], [1.966, 5.513, 5.644], [2.383, 3.29, 9.557], [10.245, 7.582, 7.276], [1.992, 9.686, 10.157], [2.258, 0.146, 15.269], [6.762, 8.245, 5.248], [7.498, 1.3, 7.896], [2.26, 0.788, 10.592], [8.402, 5.485, 7.411], [6.185, 9.073, 12.346], [0.429, 5.288, 7.983], [0.839, 0.428, 14.46], [3.124, 0.401, 6.669], [3.268, 7.054, 7.407], [2.197, 7.051, 14.559], [2.637, 7.399, 11.754], [4.767, 3.946, 10.662], [9.973, 4.476, 5.691], [4.973, 5.473, 10.954], [8.303, 5.708, 13.7], [5.882, 6.712, 7.235], [10.333, 7.706, 10.749], [5.984, 1.253, 12.098], [7.086, 10.153, 10.04], [1.796, 0.036, 7.539], [5.55, 1.588, 6.118], [4.544, 6.226, 7.993], [5.45, 7.739, 14.608], [3.195, 3.532, 8.085], [9.533, 6.841, 9.591], [1.682, 3.32, 13.99], [0.727, 1.9, 13.74], [2.808, 3.16, 12.906], [1.057, 1.199, 8.433], [6.973, 10.341, 8.444], [4.412, 6.795, 5.109], [4.245, 4.676, 7.611], [9.366, 8.758, 5.257], [4.045, 2.17, 8.194], [3.787, 6.282, 11.757], [7.913, 9.271, 5.837], [8.308, 4.665, 6.013], [7.144, 5.593, 5.21], [2.264, 9.379, 8.584], [3.158, 5.77, 14.397], [2.872, 6.86, 5.829], [5.365, 10.351, 8.086], [4.945, 6.347, 9.548], [7.734, 9.245, 7.486], [3.042, 8.75, 10.943], [6.051, 6.814, 5.624], [0.11, 2.468, 10.697], [7.751, 3.126, 5.987], [6.769, 10.399, 11.602], [0.451, 9.191, 10.353], [10.387, 0.662, 15.778], [0.656, 6.833, 14.906], [1.903, 3.441, 7.073], [6.377, 5.554, 11.86], [0.908, 4.65, 6.55], [1.185, 6.864, 11.203], [6.416, 8.892, 13.98], [0.64, 10.018, 6.568], [0.274, 8.526, 6.076], [4.538, 0.976, 7.236], [1.335, 2.02, 9.824], [1.712, 7.989, 5.439], [9.282, 8.012, 11.903], [2.793, 9.646, 18.095], [2.094, 5.764, 21.07], [9.784, 2.479, 18.85], [10.067, 2.269, 20.864], [2.909, 7.886, 15.814], [2.095, 9.265, 21.073], [4.785, 2.355, 18.73], [4.826, 5.676, 18.665], [8.71, 4.156, 18.686], [9.951, 5.766, 18.681], [3.898, 5.162, 16.892], [3.56, 9.264, 22.47], [6.225, 0.521, 21.368], [7.34, 2.272, 21.071], [4.812, 5.77, 20.886], [6.225, 7.519, 21.369], [0.498, 2.475, 17.276], [4.855, 0.518, 22.843], [6.304, 6.013, 17.097], [7.671, 4.021, 22.887], [9.662, 9.112, 18.736], [6.053, 4.008, 19.141], [0.738, 4.009, 19.247], [7.337, 9.27, 21.074], [0.456, 9.103, 17.236], [3.56, 2.263, 22.47], [8.817, 2.269, 22.451], [10.109, 7.519, 22.818], [7.669, 0.522, 22.886], [10.066, 5.768, 20.863], [3.559, 5.764, 22.468], [4.812, 9.269, 20.887], [0.661, 7.575, 19.255], [1.502, 0.546, 17.278], [2.412, 7.513, 22.887], [7.915, 9.194, 17.535], [2.412, 4.014, 22.886], [4.856, 7.515, 22.844], [0.98, 0.514, 21.351], [2.444, 7.979, 13.263], [1.914, 7.7, 17.603], [0.98, 4.014, 21.349], [0.317, 0.498, 19.098], [2.412, 0.514, 22.891], [4.918, 5.881, 15.276], [8.817, 5.768, 22.451], [2.164, 3.908, 17.489], [3.53, 4.053, 19.028], [10.111, 4.016, 22.819], [6.011, 4.563, 14.299], [10.108, 0.519, 22.819], [4.856, 4.018, 22.845], [6.04, 7.572, 19.108], [4.813, 2.271, 20.888], [5.642, 0.498, 19.239], [8.672, 7.35, 19.128], [4.651, 9.157, 18.785], [5.258, 9.632, 16.978], [2.095, 2.263, 21.073], [9.656, 5.494, 15.078], [0.98, 7.515, 21.349], [8.816, 9.268, 22.451], [6.833, 0.399, 16.596], [7.339, 5.769, 21.072], [1.13, 5.753, 17.411], [8.507, 1.487, 17.564], [7.67, 7.518, 22.885], [6.225, 4.02, 21.369], [10.065, 9.269, 20.864], [3.012, 1.873, 17.806], [8.936, 3.765, 15.898], [5.979, 2.198, 17.087], [8.195, 0.254, 12.436], [9.281, 2.039, 15.996], [2.118, 3.463, 15.53], [3.816, 2.559, 11.45], [5.863, 10.288, 14.688], [3.536, 7.309, 18.729], [0.218, 9.817, 13.53], [9.148, 9.254, 13.087], [7.481, 7.346, 17.761], [7.877, 3.295, 12.803], [7.286, 3.962, 17.303], [0.366, 4.316, 13.708], [8.938, 6.361, 16.874], [7.306, 1.656, 13.321], [4.028, 9.515, 15.383], [7.862, 1.418, 15.001], [7.983, 8.737, 14.3], [9.965, 3.143, 12.331]]}, "structure_after_r2SCAN": {"cell_angstrom": [10.5, 10.5, 28.0], "elements": "O Si Si Si O O O Si O O O O O O O Si O O Si Si O O Si O O Si O O Si O Si O Si O Si O O O Si O O O O O Si Si O O O Si O O O O Si O O Si O O O O O Si O Si O Si Si Si O O O O Hf O O O Hf Hf O Hf O Hf Hf O O Hf O O O O Hf O O O O Hf Hf O O O Hf O O Hf O O O O Hf O Hf Hf O O Hf Hf Hf O O O O O O O O O Hf O O Hf Hf Hf Hf O O O O Hf O O O O O Al O Mg O O O Al Al O Mg O O Al Mg O O Mg", "tags": "000101011001010100111011011100010111100000010000100101010111101011000101121212111112222212121112122222221121222112121211212212111121221211222111111111111111111111", "positions_angstrom": [[7.743, 0.365, 5.442], [9.655, 6.299, 8.061], [7.18, 1.645, 6.318], [6.944, 4.657, 13.072], [1.966, 5.513, 5.644], [2.364, 3.259, 9.56], [10.245, 7.582, 7.276], [1.924, 9.672, 10.152], [1.952, -0.065, 15.198], [6.762, 8.245, 5.248], [7.498, 1.3, 7.896], [2.179, 0.772, 10.602], [8.402, 5.485, 7.411], [6.02, 8.894, 12.237], [0.429, 5.288, 7.983], [0.598, 0.271, 14.312], [3.124, 0.401, 6.669], [3.268, 7.054, 7.407], [1.978, 6.878, 14.471], [2.555, 7.368, 11.738], [4.691, 3.925, 10.632], [9.973, 4.476, 5.691], [4.902, 5.45, 10.928], [8.127, 5.551, 13.715], [5.882, 6.712, 7.235], [10.256, 7.679, 10.74], [5.794, 1.096, 12.019], [7.059, 10.074, 10.022], [1.796, 0.036, 7.539], [5.55, 1.588, 6.118], [4.544, 6.226, 7.993], [5.272, 7.421, 14.455], [3.195, 3.532, 8.085], [9.493, 6.819, 9.572], [1.491, 3.134, 13.878], [0.572, 1.711, 13.542], [2.656, 3.038, 12.83], [1.057, 1.199, 8.433], [6.973, 10.341, 8.444], [4.412, 6.795, 5.109], [4.245, 4.676, 7.611], [9.366, 8.758, 5.257], [4.045, 2.17, 8.194], [3.703, 6.254, 11.718], [7.913, 9.271, 5.837], [8.308, 4.665, 6.013], [7.144, 5.593, 5.21], [2.264, 9.379, 8.584], [2.86, 5.555, 14.244], [2.872, 6.86, 5.829], [5.365, 10.351, 8.086], [4.923, 6.346, 9.548], [7.734, 9.245, 7.486], [2.956, 8.741, 10.972], [6.051, 6.814, 5.624], [0.021, 2.478, 10.616], [7.751, 3.126, 5.987], [6.611, 10.248, 11.556], [0.386, 9.155, 10.329], [10.058, 0.503, 15.56], [0.436, 6.717, 14.865], [1.903, 3.441, 7.073], [6.276, 5.509, 11.863], [0.908, 4.65, 6.55], [1.101, 6.837, 11.211], [6.182, 8.644, 13.874], [0.64, 10.018, 6.568], [0.274, 8.526, 6.076], [4.538, 0.976, 7.236], [1.283, 2.015, 9.814], [1.712, 7.989, 5.439], [9.129, 7.916, 11.831], [2.303, 9.359, 18.003], [1.56, 5.502, 20.94], [9.338, 2.223, 18.719], [9.533, 2.007, 20.733], [2.705, 7.618, 15.77], [1.561, 9.003, 20.942], [4.346, 2.09, 18.602], [4.364, 5.423, 18.53], [8.239, 3.887, 18.537], [9.475, 5.501, 18.559], [3.518, 4.888, 16.75], [3.027, 9.001, 22.34], [5.691, 0.258, 21.238], [6.806, 2.01, 20.941], [4.279, 5.508, 20.756], [5.691, 7.256, 21.238], [0.085, 2.22, 17.168], [4.322, 0.255, 22.713], [5.908, 5.762, 16.984], [7.137, 3.758, 22.757], [9.223, 8.848, 18.588], [5.58, 3.756, 19.024], [0.256, 3.761, 19.128], [6.804, 9.008, 20.943], [0.003, 8.865, 17.069], [3.027, 2.001, 22.34], [8.284, 2.006, 22.321], [9.576, 7.257, 22.688], [7.135, 0.259, 22.756], [9.532, 5.506, 20.733], [3.026, 5.502, 22.338], [4.278, 9.007, 20.757], [0.193, 7.306, 19.086], [1.087, 0.292, 17.16], [1.879, 7.251, 22.756], [7.459, 8.938, 17.412], [1.879, 3.752, 22.756], [4.322, 7.253, 22.713], [0.447, 0.252, 21.221], [2.348, 7.903, 13.273], [1.446, 7.432, 17.411], [0.447, 3.751, 21.218], [-0.145, 0.23, 18.979], [1.878, 0.251, 22.761], [4.613, 5.631, 15.159], [8.284, 5.505, 22.32], [1.746, 3.643, 17.37], [3.067, 3.804, 18.903], [9.577, 3.753, 22.689], [5.796, 4.354, 14.216], [9.574, 0.256, 22.688], [4.322, 3.755, 22.714], [5.556, 7.317, 18.968], [4.28, 2.008, 20.757], [5.164, 0.238, 19.139], [8.196, 7.091, 19.025], [4.166, 8.895, 18.643], [4.801, 9.463, 16.872], [1.561, 2.0, 20.942], [9.464, 5.289, 15.08], [0.446, 7.253, 21.218], [8.282, 9.006, 22.321], [6.432, 0.158, 16.459], [6.806, 5.507, 20.941], [0.636, 5.444, 17.217], [8.126, 1.194, 17.416], [7.137, 7.256, 22.755], [5.691, 3.757, 21.239], [9.532, 9.006, 20.733], [2.579, 1.598, 17.719], [8.644, 3.554, 15.795], [5.573, 1.945, 16.979], [8.007, 0.125, 12.424], [8.916, 1.82, 15.882], [1.854, 3.156, 15.44], [3.68, 2.517, 11.336], [5.536, 9.989, 14.588], [3.049, 7.029, 18.563], [0.034, 9.626, 13.397], [8.934, 9.101, 13.048], [7.038, 7.103, 17.65], [7.688, 3.174, 12.71], [6.845, 3.722, 17.144], [0.168, 4.139, 13.664], [8.544, 6.159, 16.77], [7.088, 1.557, 13.209], [3.679, 9.303, 15.206], [7.469, 1.263, 14.903], [7.747, 8.58, 14.234], [9.778, 3.027, 12.239]]}, "run_times": ["melt and quench of 2 cells with the learned potential PET-MAD, 64 runs (162 atoms): 2,383 to 5,736 s each on 4 vCPUs (AMD EPYC, Intel Xeon).", "r²SCAN relaxation, 128 runs (162 atoms): 90 to 1,083 s each on 16 vCPUs (AMD EPYC, Intel Xeon).", "HSE06 single point, 4 runs (162 atoms): 473 to 665 s each on 16 vCPUs (AMD EPYC, Intel Xeon)."]}